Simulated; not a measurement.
{"series": "added X (1.2 per nm², or 1/12 for each (1×1) cell of the unreconstructed face), on bare Mo(110)", "what_changes": "the halogen X", "about": "These values are gathered from the members' own records, and the series may have further members that aren't given here. A pair of members is compared in the methods that have both. The methods disagree on it if two put it in opposite orders, each by more than any stated margin, and it's otherwise too close to tell if one is within that margin. Signs are counted likewise. A percentage is null where the mean size is within the margin. Agreement between methods doesn't show that they're right.", "quantities": [{"quantity": "the mean energy of 1/2 X₂(g) → X(surface), in eV", "methods_and_checks": ["r²SCAN+rVV10, on the lowest structures that a search on learned potentials and DFT's relaxations found. A mean or a change counts from the starting surface. RPBE and rev-vdW-DF2 are single points on the r²SCAN+rVV10 structures and lattice, and of those only rev-vdW-DF2 has dispersion. The cell keeps the untreated lattice, so a modified layer can be strained. Energies have no zero-point, thermal or spin–orbit terms, and none is a barrier. Against measurements, r²SCAN+rVV10 overbound atoms on metals by a mean 12% of their bonds (28% for halogens), where RPBE erred by 5%, and its shifts of levels were off by 38%. Both missed our marks."], "members": [{"member": "F", "note": "The added atoms lie on the surface, and break none of its back bonds.", "r²SCAN+rVV10": -4.3, "RPBE": -3.63, "rev-vdW-DF2": -4.01}, {"member": "Cl", "note": "The added atoms lie on the surface, and break none of its back bonds.", "r²SCAN+rVV10": -3.27, "RPBE": -2.54, "rev-vdW-DF2": -3.01}, {"member": "Br", "note": "The added atoms lie on the surface, and break none of its back bonds.", "r²SCAN+rVV10": -3.08, "RPBE": -2.33, "rev-vdW-DF2": -2.82}], "agreement": {"margin": 0.03, "all methods": {"on_each_member's_sign": {"agree": 3, "disagree": 0}, "on_each_pair's_order": {"agree": 3, "disagree": 0}}, "RPBE against r²SCAN+rVV10": {"on_each_member's_sign": {"agree": 3, "disagree": 0}, "on_each_pair's_order": {"agree": 3, "disagree": 0}, "mean_difference": 0.717, "mean_absolute_difference_as_percent_of_the_mean_size": 20.2, "mean_absolute_difference_in_changes_between_members_as_percent_of_their_mean_size": 6.6}, "rev-vdW-DF2 against r²SCAN+rVV10": {"on_each_member's_sign": {"agree": 3, "disagree": 0}, "on_each_pair's_order": {"agree": 3, "disagree": 0}, "mean_difference": 0.27, "mean_absolute_difference_as_percent_of_the_mean_size": 7.6, "mean_absolute_difference_in_changes_between_members_as_percent_of_their_mean_size": 2.5}}}, {"quantity": "the change of the work function, in eV", "methods_and_checks": ["r²SCAN+rVV10, on the lowest structures that a search on learned potentials and DFT's relaxations found. A mean or a change counts from the starting surface. RPBE and rev-vdW-DF2 are single points on the r²SCAN+rVV10 structures and lattice, and of those only rev-vdW-DF2 has dispersion. The cell keeps the untreated lattice, so a modified layer can be strained. Energies have no zero-point, thermal or spin–orbit terms, and none is a barrier. Against measurements, r²SCAN+rVV10 overbound atoms on metals by a mean 12% of their bonds (28% for halogens), where RPBE erred by 5%, and its shifts of levels were off by 38%. Both missed our marks."], "members": [{"member": "F", "r²SCAN+rVV10": 0.01, "RPBE": 0.02, "rev-vdW-DF2": 0.02}, {"member": "Cl", "r²SCAN+rVV10": -0.06, "RPBE": -0.03, "rev-vdW-DF2": -0.05}, {"member": "Br", "r²SCAN+rVV10": -0.13, "RPBE": -0.11, "rev-vdW-DF2": -0.13}], "agreement": {"margin": 0.03, "all methods": {"on_each_member's_sign": {"agree": 1, "disagree": 0, "too_close_to_tell": 2}, "on_each_pair's_order": {"agree": 3, "disagree": 0}}, "RPBE against r²SCAN+rVV10": {"on_each_member's_sign": {"agree": 1, "disagree": 0, "too_close_to_tell": 2}, "on_each_pair's_order": {"agree": 3, "disagree": 0}, "mean_difference": 0.02, "mean_absolute_difference_as_percent_of_the_mean_size": 30.0, "mean_absolute_difference_in_changes_between_members_as_percent_of_their_mean_size": 14.3}, "rev-vdW-DF2 against r²SCAN+rVV10": {"on_each_member's_sign": {"agree": 2, "disagree": 0, "too_close_to_tell": 1}, "on_each_pair's_order": {"agree": 3, "disagree": 0}, "mean_difference": 0.00667, "mean_absolute_difference_as_percent_of_the_mean_size": 10.0, "mean_absolute_difference_in_changes_between_members_as_percent_of_their_mean_size": 7.1}}}, {"quantity": "the energy to take off Mo(g), in eV", "methods_and_checks": ["r²SCAN+rVV10. Each value is one local removal from the lowest structure that a search found, with ligands from within 5 Å. What stays behind was only relaxed, so a value is an upper bound, and can jump by several eV between members with the atom that was within reach and how well its hole heals. All the methods share those structures, so their agreement doesn't make such a jump a trend in etching. None has been checked against a measurement. RPBE and rev-vdW-DF2 are single points on the r²SCAN+rVV10 structures and lattice, and of those only rev-vdW-DF2 has dispersion. The cell keeps the untreated lattice, so a modified layer can be strained. Energies have no zero-point, thermal or spin–orbit terms, and none is a barrier."], "members": [{"member": "F", "note": "Bonds cut: 6 Mo–Mo and 1 Mo–F.", "r²SCAN+rVV10": 7.1, "RPBE": 6.5, "rev-vdW-DF2": 7.75}, {"member": "Cl", "note": "Bonds cut: 6 Mo–Mo and 1 Mo–Cl.", "r²SCAN+rVV10": 7.25, "RPBE": 6.74, "rev-vdW-DF2": 7.94}, {"member": "Br", "note": "Bonds cut: 6 Mo–Mo and 1 Mo–Br.", "r²SCAN+rVV10": 7.21, "RPBE": 6.73, "rev-vdW-DF2": 7.9}], "agreement": {"margin": 0.03, "all methods": {"on_each_member's_sign": {"agree": 3, "disagree": 0}, "on_each_pair's_order": {"agree": 2, "disagree": 0, "too_close_to_tell": 1}}, "RPBE against r²SCAN+rVV10": {"on_each_member's_sign": {"agree": 3, "disagree": 0}, "on_each_pair's_order": {"agree": 2, "disagree": 0, "too_close_to_tell": 1}, "mean_difference": -0.53, "mean_absolute_difference_as_percent_of_the_mean_size": 7.4, "mean_absolute_difference_in_changes_between_members_as_percent_of_their_mean_size": 80.0}, "rev-vdW-DF2 against r²SCAN+rVV10": {"on_each_member's_sign": {"agree": 3, "disagree": 0}, "on_each_pair's_order": {"agree": 3, "disagree": 0}, "mean_difference": 0.677, "mean_absolute_difference_as_percent_of_the_mean_size": 9.4, "mean_absolute_difference_in_changes_between_members_as_percent_of_their_mean_size": 26.7}}}]}